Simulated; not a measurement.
{"formula": "Ce3Si6N11", "space_group": "P4bm", "property": "band gap", "method": {"name": "HSE06, without phonons or spin–orbit coupling", "program": "dft", "known_error": "We have no test on such magnets, and in our tests on 44 magnetic insulators of 3d metals HSE06 missed the measured gap by 0.7 eV on average."}, "notes": ["The least direct gap is taken within one spin.", "The remaining notes are on the crystal's structure and ground state.", "r²SCAN leaves the 4f electron of trivalent Ce at the Fermi level, which can make an insulator a metal. A partly filled 4f shell has several states in r²SCAN, and a calculation can end in one that is up to 0.1 eV per atom above the lowest.", "r²SCAN can choose the wrong magnetic order, or give one to a crystal that really has none."], "caution": "The crystal's structure or ground state is in some doubt; see the notes after the results.", "structure": {"cell": {"a": 10.133, "c": 4.853}, "sites": [["Ce", "2a", 0, 0, 0], ["Ce", "4c", 0.1805, 0.6805, 0.0052], ["Si", "4c", 0.3827, 0.8827, 0.0469], ["Si", "8d", 0.0787, 0.2093, 0.5357], ["N", "2b", 0.5, 0, 0.0719], ["N", "4c", 0.3465, 0.8465, 0.7], ["N", "8d", 0.0749, 0.2312, 0.1832], ["N", "8d", 0.0797, 0.8215, 0.6457]], "relaxed_in": "r²SCAN", "starting_structure": "a calculated one from the Materials Project"}, "values": {"band_gap_eV": 3.53, "gap_type": "indirect", "valence_top_at": "Γ", "conduction_bottom_at": "Z", "least_direct_gap_eV": 3.57, "least_direct_gap_at": "Z"}, "ground_state": {"method": "r²SCAN", "program": "dft", "energy_above_hull_meV_per_atom": 0, "band_gap_eV": 0.66, "magnetic_order": "ferromagnetic", "kind_of_order_is_decided_in_this_method": false}, "notes_on_the_results": {"notes": ["Both edges belong to the majority spin.", "The remaining notes are on the crystal's structure and ground state.", "A distortion to a lower symmetry shifts atoms by up to 0.01 Å, which is averaged out in the structure that is given."]}, "run_times": {"this_property": ["HSE06 single point with band energies (40 atoms, 12 k-points, bands at 4 k-points, spin-polarised): 27 min on 16 vCPUs (AMD EPYC)."]}}